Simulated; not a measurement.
{"formula": "Ti4NiIr", "space_group": "P4/mmm", "property": "relaxed structure and formation energy", "method": {"name": "r²SCAN", "program": "dft", "known_error": "On alloys and other crystals with few anions or none in our tests, it missed measured formation enthalpies by 0.05 eV per atom and volumes by 1.5% on average. Its competing phases and elements may have used any of our builds. Put on one zero, their energies agreed within 0.13 meV per atom in nine of ten, but about one magnetic run in fifty ended in another state."}, "notes": ["A learned potential took the relaxation's first steps, and DFT finished it. No distortion of lower symmetry was looked for, except any that an order of spins or orbitals brings, so the crystal may be unstable against one.", "The values with spin–orbit coupling rest on a further run, with no atom moved. All the others leave it out.", "The hull is built from a list of measured and predicted phases of these elements, in the same method. Most of those were relaxed by a learned potential and then loosely by DFT, which in a few left the potential's cell as it was.", "In our tests the cohesive energies of 22 transition metals missed by 0.4 eV per atom on average, and a compound carries its elements' errors in proportion.", "The states at the Fermi level are averaged over about 0.1 eV.", "A label such as Ti1 counts that element's sites, in the structure's order.", "The formation energy is relative to ω-Ti (lower in r²SCAN than its usual form), ferromagnetic fcc Ni and fcc Ir.", "Our list of phases has no other structure of this formula, so none was compared."], "structure": {"cell": {"a": 3.032, "c": 9.709}, "sites": [["Ti", "2g", 0, 0, 0.3348], ["Ti", "2h", 0.5, 0.5, 0.1543], ["Ni", "1a", 0, 0, 0], ["Ir", "1d", 0.5, 0.5, 0.5]], "relaxed_in": "r²SCAN", "before_relaxation": {"source": "a calculated one from the Open Quantum Materials Database", "space_group": "P4/mmm", "cell": {"a": 3.04, "c": 9.692}, "sites": [["Ti", "2g", 0, 0, 0.3343], ["Ti", "2h", 0.5, 0.5, 0.1557], ["Ni", "1a", 0, 0, 0], ["Ir", "1d", 0.5, 0.5, 0.5]]}}, "values": {"formation_energy_eV_per_atom": -0.521, "energy_above_hull_meV_per_atom": 22, "cohesive_energy_eV_per_atom": 5.61, "band_gap_eV": 0.0, "states_at_fermi_level_per_eV_per_atom": 0.57, "unenhanced_sommerfeld_coefficient_mJ_per_K2_per_mol_of_atoms": 1.34, "density_g_per_cm3": 8.23, "volume_Å3_per_atom": 14.88, "magnetic_order": "none", "formation_energy_with_spin_orbit_eV_per_atom": -0.518, "band_gap_with_spin_orbit_eV": 0.0, "states_at_fermi_level_with_spin_orbit_per_eV_per_atom": 0.57, "dimensions_of_bonding": 3, "is_polar": false, "nearest_neighbours_Å": {"Ti–Ni": 2.62, "Ti–Ir": 2.68}, "neighbours": {"Ti1": "4 Ir at 2.68 Å and 9 Ti (4 at 2.77, 4 at 3.03 and 1 at 3.21 Å)", "Ti2": "4 Ni at 2.62 Å and 9 Ti (4 at 2.77, 1 at 3.00 and 4 at 3.03 Å)", "Ni": "8 Ti at 2.62 Å and 4 Ni at 3.03 Å", "Ir": "8 Ti at 2.68 Å and 4 Ir at 3.03 Å"}, "lowest_mixture_of_other_formulas": [{"formula": "Ti3Ir", "space_group": "Pm-3n", "share_of_atoms": 0.667, "formation_energy_eV_per_atom": -0.614, "structure_is_from": "the Materials Project"}, {"formula": "TiNi", "space_group": "Cmcm", "share_of_atoms": 0.333, "formation_energy_eV_per_atom": -0.4, "structure_is_from": "the Materials Project"}], "energy_above_that_mixture_meV_per_atom": 22}, "notes_on_the_results": {"notes": ["The relaxed crystal is itself among the listed phases, one from OQMD.", "No lower state came from starting with parallel or opposed spins."]}, "run_times": {"relaxation_and_ground_state": ["The learned potential PET-OMat, first guess at the structure, which DFT may not use (6 atoms): 8 s on 4 vCPUs (AMD EPYC).", "r²SCAN single point, 12 runs: from 6 s (6 atoms, 392 k-points, light settings) to 34 s (12 atoms, 200 k-points, spin-polarised, light settings) on 4 vCPUs (AMD EPYC), summing to 3.0 min.", "r²SCAN relaxation (6 atoms, 432 k-points, 6 steps): 16 s on 4 vCPUs (AMD EPYC).", "r²SCAN relaxation (6 atoms, 972 k-points, 5 steps): 8 s on 16 vCPUs (AMD EPYC).", "r²SCAN single point with band energies (6 atoms, 486 k-points, bands at 234 k-points): 16 s on 4 vCPUs (AMD EPYC).", "r²SCAN single point with density of states (6 atoms, 200 k-points, 1,600-point k-mesh for the density of states): 12 s on 4 vCPUs (AMD EPYC).", "r²SCAN+SOC single point with density of states (6 atoms, 200 k-points, 1,600-point k-mesh for the density of states): 9 s on 16 vCPUs (AMD EPYC).", "Together these used 20 vCPU-minutes."]}}